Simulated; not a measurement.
{"formula": "Cs4MgCdPb2", "space_group": "C2/m", "property": "spin–orbit splittings at the band edges", "method": {"name": "r²SCAN with spin–orbit coupling", "program": "dft", "known_error": "In our tests on 11 semiconductors with no atom heavier than tellurium, r²SCAN's split-off energies were typically 5% under the measured ones (in Carrier and Wei, arXiv:cond-mat/0403409), while its gaps are usually too narrow, and its spin splittings have had only one test against measurement (Sakano et al., arXiv:1205.3005)."}, "notes": ["The bands, and so the gap, were made self-consistent with spin–orbit coupling, with no atom moved.", "The crystal has an inversion, which with time reversal keeps every level twofold, so no band's spins are split.", "Coordinates of k are in the reciprocal axes of the conventional cell.", "The remaining notes are on the crystal's structure and ground state.", "Without spin–orbit coupling, the gap in r²SCAN of a compound of Pb, Bi or Po can be far wider than the real one, as it is in PbTe and Bi₂Te₃.", "With spin–orbit coupling a gap in r²SCAN is usually too narrow, so it needn't be nearer the real one than the gap without."], "values": {"r²SCAN_gap_without_the_coupling_eV": 0.46, "r²SCAN_gap_with_the_coupling_eV": 0.33, "valence_top_at": "near k = (0.42, 0, −0.37)", "conduction_bottom_at": "Γ", "valence_spin_splitting_meV": 0, "valence_spin_splitting_coefficient_α_eV_Å": 0, "conduction_spin_splitting_meV": 0, "conduction_spin_splitting_coefficient_α_eV_Å": 0}, "structure": {"cell": {"a": 9.059, "b": 12.222, "c": 6.99, "beta": 90.12}, "sites": [["Cs", "8j", 0.1427, 0.3317, 0.2533], ["Mg", "2a", 0, 0, 0], ["Cd", "2c", 0, 0, 0.5], ["Pb", "4i", 0.2471, 0, 0.2482]], "relaxed_in": "r²SCAN", "starting_structure": "a calculated one from the Open Quantum Materials Database"}, "ground_state": {"method": "r²SCAN", "program": "dft", "energy_above_hull_meV_per_atom": 0, "magnetic_order": "none"}, "notes_on_the_results": {"notes": ["Without the coupling, neither edge is a threefold level that lies clear of the other bands, so no split-off energy is given."]}, "run_times": {"this_property": ["r²SCAN+SOC single point with band energies (8 atoms, 36 k-points, with a search for the band edges over many further k-points): 19 s on 16 vCPUs (Intel Xeon)."]}}